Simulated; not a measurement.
{"formula": "ThRhP", "space_group": "P6_3/mmc", "property": "electric field gradients and quadrupole couplings", "method": {"name": "r²SCAN", "program": "dft", "known_error": "In our tests on 74 crystals, 83 quadrupole couplings of various elements lay typically 10% from the measured ones, and within 25% four times in five, though small ones can be far off."}, "notes": ["The gradients are for atoms at rest. Vzz is the tensor's principal value of largest size. A coupling is the size of eQVzz/h, for the isotope's tabulated quadrupole moment Q (Stone, IAEA, INDC(NDS)-0833, 2021).", "Spin–orbit coupling is left out, which can move the gradients at and beside Th. In our tests it moved some heavy elements' by next to nothing, and Bi's in Bi₂Se₃ by over half.", "We haven't compared a gradient at Th with measurement, so the known error doesn't cover it."], "caution": "Some of these results are doubtful; see the notes after them.", "values": {"sites": {"Th": {"Vzz_1e21_V_per_m2": -4.69, "asymmetry": 0.0, "Vzz_axis": "along c", "isotope": "229Th", "quadrupole_coupling_size_MHz": 353, "highest_NQR_line_MHz": 106}, "Rh": {"Vzz_1e21_V_per_m2": 18.8, "asymmetry": 0.0}, "P": {"Vzz_1e21_V_per_m2": -2.72, "asymmetry": 0.0}}}, "structure": {"cell": {"a": 4.184, "c": 7.792}, "sites": [["Th", "2a", 0, 0, 0], ["Rh", "2c", "1/3", "2/3", 0.25], ["P", "2d", "1/3", "2/3", 0.75]], "relaxed_in": "r²SCAN", "starting_structure": "a calculated one from the Alexandria database"}, "ground_state": {"method": "r²SCAN", "program": "dft", "energy_above_hull_meV_per_atom": 0, "magnetic_order": "none"}, "notes_on_the_results": {"notes": ["At Rh and P, a coarser mesh of k-points may change the gradient by up to a quarter, or by 0.04 × 10²¹ V/m² where it is small."]}, "run_times": {"this_property": ["r²SCAN single point with electric field gradients (6 atoms, 4,400 k-points): 10 s on 16 vCPUs (Intel Xeon).", "r²SCAN single point with electric field gradients (6 atoms, 1,800 k-points): 19 s on 4 vCPUs (Intel Xeon).", "Together these used 3.9 vCPU-minutes."]}}